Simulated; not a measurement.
{"formula": "IrBi2", "space_group": "P2_1/c", "property": "surface energy and work function", "of": {"face": "(0 0 1)", "termination": "Bi, with Bi at 0.33 Å and Ir at 0.56 Å beneath it as cut"}, "method": {"name": "r²SCAN+rVV10 on a slab", "program": "dft", "known_error": "In our r²SCAN tests, work functions were 0.2 eV too low on average and up to 0.7 (37 faces of 16 crystals), and five elements' mean surface energies within 21% of measurement; compounds' are untested."}, "notes": ["The surface stress is rough: in our test on one face of a metal, it went from 0.8 to 1.9 N/m with the mesh and the thickness.", "The cut breaks 8.5 Ir–Bi (2.69 to 2.78 Å) and 2.1 Ir–Ir (3.24 Å) bonds per nm², for the two new faces together.", "The slab is bare and stoichiometric. A learned potential (PET-OMat) chose its cut and starting positions, from which r²SCAN+rVV10 relaxed it. A reconstruction may have been missed, and no other thickness was tried.", "The values leave out spin–orbit coupling."], "caution": "The crystal's structure or ground state is in some doubt; see the notes after the results.", "structure": {"cell": {"a": 6.91, "b": 6.814, "c": 6.995, "beta": 115.94}, "sites": [["Ir", "4e", 0.228, 0.0014, 0.2105], ["Bi", "4e", 0.1541, 0.6396, 0.325], ["Bi", "4e", 0.3537, 0.1388, 0.622]], "relaxed_in": "r²SCAN+rVV10", "starting_structure": "a calculated one from the Materials Project", "slab": {"atoms": 24, "thickness_A": 12.6, "surface_cell": {"a": 6.81, "b": 6.91, "gamma": 90.0}}}, "values": {"surface_energy_J_per_m2": 1.08, "work_function_eV": 4.37, "tensile_surface_stress_averaged_over_directions_N_per_m": 0.0, "outer_atoms_move_out_from_slab_middle_A": {"Bi": -0.18}}, "ground_state": {"method": "r²SCAN+rVV10", "program": "dft", "energy_above_hull_meV_per_atom": 0, "magnetic_order": "none"}, "notes_on_the_results": {"notes": ["The remaining notes are on the crystal's structure and ground state.", "The ground state's bands, in r²SCAN+rVV10, touch or overlap only slightly, and that functional can close a real gap.", "Spin–orbit coupling takes the ground state's density of states at the Fermi level from 0.07 to 0.05 per eV per atom."]}, "run_times": {"this_property": ["The learned potential PET-OMat, first guess at the structure, which DFT may not use (12 atoms): 8 s on 4 vCPUs (AMD EPYC).", "The learned potential PET-OMat, screening and relaxations of candidate slabs, 3 runs (at most 112 atoms): from 28 s (1 face) to 2.2 min (14 faces) on 16 vCPUs (Intel Xeon), summing to 3.7 min.", "r²SCAN+rVV10 relaxation in a fixed cell, 3 runs (24 atoms, 36 k-points, cell with vacuum): from 50 s to 72 s (both of those: 6 steps) on 16 vCPUs (AMD EPYC), summing to 3.0 min.", "r²SCAN+rVV10 single point, 6 runs: from 23 s (12 atoms, 640 k-points) to 56 s (24 atoms, 64 k-points, cell with vacuum) on 16 vCPUs (AMD EPYC), summing to 3.8 min.", "Together these used 2.8 vCPU-hours.", "These runs were for 3 cuts of its faces together."]}}